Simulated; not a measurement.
{"formula": "NaBe2InF8", "space_group": "C2/m", "property": "electric field gradients and quadrupole couplings", "method": {"name": "r²SCAN", "program": "dft", "known_error": "In our tests on 74 crystals, 83 quadrupole couplings of various elements lay typically 10% from the measured ones, and within 25% four times in five, though small ones can be far off."}, "notes": ["The gradients are for atoms at rest. Vzz is the tensor's principal value of largest size. A coupling is the size of eQVzz/h, for the isotope's tabulated quadrupole moment Q (Stone, IAEA, INDC(NDS)-0833, 2021). A site's number counts its element's sites in the structure's order.", "Spin–orbit coupling is left out, which can move the gradients at and beside In. In our tests it moved some heavy elements' by next to nothing, and Bi's in Bi₂Se₃ by over half.", "The remaining notes are on the crystal's structure and ground state.", "The gap of a halide in r²SCAN is typically 25 to 35% too narrow, by our tests."], "values": {"sites": {"Na": {"Vzz_1e21_V_per_m2": -2.13, "asymmetry": 0.17, "isotope": "23Na", "quadrupole_coupling_size_MHz": 5.35, "highest_NQR_line_MHz": 2.69}, "Be": {"Vzz_1e21_V_per_m2": -0.46, "asymmetry": 0.18, "isotope": "9Be", "quadrupole_coupling_size_MHz": 0.591, "highest_NQR_line_MHz": 0.297}, "In": {"Vzz_1e21_V_per_m2": 2.86, "asymmetry": 0.77, "Vzz_axis": "along b", "isotope": "115In", "quadrupole_coupling_size_MHz": 53.4, "highest_NQR_line_MHz": 8.45}, "F1": {"Vzz_1e21_V_per_m2": 10.3, "asymmetry": 0.4}, "F2": {"Vzz_1e21_V_per_m2": 5.96, "asymmetry": 0.34}, "F3": {"Vzz_1e21_V_per_m2": 9.4, "asymmetry": 0.46}}}, "structure": {"cell": {"a": 8.006, "b": 5.399, "c": 7.144, "beta": 90.18}, "sites": [["Na", "2a", 0, 0, 0], ["Be", "4i", 0.3604, 0, 0.2667], ["In", "2c", 0, 0, 0.5], ["F", "4i", 0.2545, 0, 0.4533], ["F", "4i", 0.2622, 0, 0.0932], ["F", "8j", 0.0258, 0.2602, 0.715]], "relaxed_in": "r²SCAN", "starting_structure": "a calculated one from the Alexandria database"}, "ground_state": {"method": "r²SCAN", "program": "dft", "energy_above_hull_meV_per_atom": 36, "magnetic_order": "none"}, "notes_on_the_results": {"notes": ["By Löwdin's projections, In's p orbital along the axis of Vzz holds 0.29 electrons, and the two across it 0.30 each on average. These counts move charge from anions to cations, so they compare only between sites with like neighbours, and to about 0.03 electron. In our tests an imbalance of under 0.2 electron followed the gradient poorly."]}, "run_times": {"this_property": ["r²SCAN single point with electric field gradients (12 atoms, 240 k-points): 19 s on 4 vCPUs (Intel Xeon).", "r²SCAN single point (12 atoms, 240 k-points): 27 s on 4 vCPUs (Intel Xeon).", "Together these used 3.1 vCPU-minutes."]}}